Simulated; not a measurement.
{"formula": "Sr2ScInS5", "space_group": "Cmc2_1", "property": "electronic permittivity and Born charges", "method": {"name": "HSE06 perturbation theory, with the ions held, on the structure from r²SCAN", "program": "dft", "known_error": "In our tests of HSE06 on 19 crystals without moments, the electronic permittivity was typically 2% from the measured one, and at worst 35% too low."}, "notes": ["The indices and the reflectance, at normal incidence, hold well below the gap and above the vibrations, and the polarisability is by Clausius and Mossotti's relation. A single permittivity is a mean over directions, and the single index and the reflectance follow from the mean electronic permittivity. The principal indices are listed lowest first, and the birefringence is their spread.", "Tensors have x along a and y in the plane of a and b, and a Born tensor is that of the atom at its site's listed position, with a row for each direction of the field. An element's sites are numbered in the structure's order.", "The structure's stability wasn't tested in HSE06.", "The remaining notes are on the crystal's structure and ground state.", "The gap in r²SCAN is typically 20 to 30% too narrow, by our tests."], "caution": "Some of these results are doubtful; see the notes after them.", "values": {"electronic_permittivity": 5.35, "refractive_index": 2.31, "principal_refractive_indices": [2.289, 2.305, 2.346], "birefringence": 0.057, "reflectance_below_the_gap": 0.157, "electronic_polarisability_Å3_per_formula_unit": 30.2, "electronic_permittivity_tensor": [[5.5, 0, 0], [0, 5.31, 0], [0, 0, 5.24]], "born_charges_e": [{"site": "Sr1", "mean": 2.57, "tensor": [[2.31, 0, 0], [0, 2.67, 0.33], [0, 0.31, 2.74]]}, {"site": "Sr2", "mean": 2.65, "tensor": [[2.45, 0, 0], [0, 2.63, -0.38], [0, 0.02, 2.85]]}, {"site": "Sc", "mean": 3.48, "tensor": [[4.43, 0, 0], [0, 3.55, -0.04], [0, -0.08, 2.47]]}, {"site": "In", "mean": 2.86, "tensor": [[2.89, 0, 0], [0, 3.21, 0.06], [0, 0.21, 2.46]]}, {"site": "S1", "mean": -2.11, "tensor": [[-2.5, 0, 0], [0, -2.22, -0.11], [0, 0.05, -1.61]]}, {"site": "S2", "mean": -2.5, "tensor": [[-3.26, 0, 0], [0, -1.74, 0.08], [0, 0.01, -2.49]]}, {"site": "S3", "mean": -2.42, "tensor": [[-2.58, 0, 0], [0, -2.52, 0], [0, -0.06, -2.16]]}, {"site": "S4", "mean": -2.44, "tensor": [[-1.92, 0, 0], [0, -3.25, -0.08], [0, -0.19, -2.17]]}, {"site": "S5", "mean": -2.09, "tensor": [[-1.82, 0, 0], [0, -2.35, -0.01], [0, 0.07, -2.09]]}]}, "structure": {"cell": {"a": 3.955, "b": 17.206, "c": 12.544}, "sites": [["Sr", "4a", 0, 0.1127, 0], ["Sr", "4a", 0, 0.1371, 0.3694], ["Sc", "4a", 0, 0.2164, 0.6573], ["In", "4a", 0, 0.4514, 0.2336], ["S", "4a", 0, 0.0561, 0.6186], ["S", "4a", 0, 0.2847, 0.0225], ["S", "4a", 0, 0.3094, 0.299], ["S", "4a", 0, 0.3599, 0.679], ["S", "4a", 0, 0.4941, 0.9088]], "relaxed_in": "r²SCAN", "starting_structure": "a calculated one from the Alexandria database"}, "ground_state": {"method": "r²SCAN", "program": "dft", "energy_above_hull_meV_per_atom": 22, "magnetic_order": "none"}, "notes_on_the_results": {"notes": ["Those differ slightly, which adds to the error of any difference between the runs, and can by itself fail a check.", "The field's k-mesh was a little too coarse. So HSE06's response is corrected by two thirds of the change that r²SCAN shows from that mesh to a converged one, since HSE06's electronic permittivity changed by about that share in our tests. Uncorrected, the mean electronic permittivity is 5.22."]}, "run_times": {"this_property": ["HSE06 single point (18 atoms, 10 k-points): 24 s on 16 vCPUs (Intel Xeon).", "HSE06 DFPT permittivity and Born charges with their ground state (18 atoms, 10 k-points): 9.4 min on 16 vCPUs (AMD EPYC).", "r²SCAN DFPT permittivity and Born charges with their ground state (18 atoms, 10 k-points): 35 s on 16 vCPUs (AMD EPYC).", "r²SCAN DFPT permittivity and Born charges with their ground state (18 atoms, 40 k-points, further k-points of its own for the field's response): 24 s on 16 vCPUs (AMD EPYC).", "Together these used 2.9 vCPU-hours."]}}